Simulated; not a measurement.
{"formula": "TaRuRhZn", "space_group": "F-43m", "property": "surface energy and work function", "of": {"face": "(1 0 0)", "termination": "half a plane of RuRh, with TaZn at 1.53 Å beneath it as cut"}, "method": {"name": "r²SCAN on a slab", "program": "dft", "known_error": "In our r²SCAN tests, work functions were 0.2 eV too low on average and up to 0.7 (37 faces of 16 crystals), and five elements' mean surface energies within 21% of measurement; compounds' are untested."}, "notes": ["The surface stress is rough: in our test on one face of a metal, it went from 0.8 to 1.9 N/m with the mesh and the thickness.", "The cut leaves half of one plane on each side, and a face that ends in a whole plane can have very different values.", "The cut breaks 21.2 Ru–Rh (3.07 Å), 10.6 Rh–Zn (2.66 Å), 10.6 Ru–Zn (2.66 Å), 10.6 Ta–Rh (2.66 Å), 10.6 Ta–Ru (2.66 Å) and 10.6 Ta–Zn (3.07 Å) bonds per nm², for the two new faces together.", "The slab is bare and stoichiometric. A learned potential (PET-OMat) chose its cut and starting positions, from which r²SCAN relaxed it. A reconstruction may have been missed, and no other thickness was tried.", "The values leave out spin–orbit coupling."], "values": {"surface_energy_J_per_m2": 2.97, "work_function_eV": 3.77, "tensile_surface_stress_averaged_over_directions_N_per_m": 2.7, "outer_atoms_move_out_from_slab_middle_A": {"Ru": -0.25, "Rh": -0.24}}, "structure": {"cell": {"a": 6.139}, "sites": [["Ta", "4a", 0, 0, 0], ["Ru", "4c", 0.25, 0.25, 0.25], ["Rh", "4d", 0.75, 0.75, 0.75], ["Zn", "4b", 0.5, 0.5, 0.5]], "relaxed_in": "r²SCAN", "starting_structure": "a calculated one from the Alexandria database", "slab": {"atoms": 40, "thickness_A": 15.3, "surface_cell": {"a": 6.14, "b": 6.14, "gamma": 90.0}}}, "ground_state": {"method": "r²SCAN", "program": "dft", "energy_above_hull_meV_per_atom": 0, "magnetic_order": "none"}, "notes_on_the_results": {"notes": ["Another cut of this face gives 3.14 J/m², as the mean of its two sides.", "Another cut of this face gives 3.11 J/m²."]}, "run_times": {"this_property": ["The learned potential PET-OMat, first guess at the structure, which DFT may not use (4 atoms): 8 s on 4 vCPUs (AMD EPYC).", "The learned potential PET-OMat, screening and relaxations of candidate slabs, 3 runs (at most 112 atoms): from 26 s (1 face) to 70 s (8 faces) on 16 vCPUs (AMD EPYC), summing to 2.0 min.", "r²SCAN relaxation in a fixed cell, 6 runs (cell with vacuum): from 13 s (16 atoms, 81 k-points, 5 steps) to 78 s (40 atoms, 36 k-points, 5 steps) on 16 vCPUs, summing to 4.2 min.", "r²SCAN single point, 4 runs (cell with vacuum): from 37 s (20 atoms, 169 k-points) to 67 s (40 atoms, 81 k-points) on 16 vCPUs (AMD EPYC), summing to 3.6 min.", "r²SCAN single point, 6 runs: from 39 s (16 atoms, 169 k-points, cell with vacuum) to 82 s (4 atoms, 3,510 k-points) on 4 vCPUs (AMD EPYC), summing to 5.3 min.", "Together these used 3.0 vCPU-hours.", "These runs were for 6 cuts of its faces together."]}}